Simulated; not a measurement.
{"formula": "KNiBr3", "space_group": "Pnma", "property": "refractive index and optical absorption", "method": {"name": "r²SCAN+U+rVV10 by independent particles, moved to HSE06's gap, without excitons, local fields, phonons or spin–orbit coupling", "program": "dft", "known_error": "We have no test on magnets, and in our tests on 54 other crystals with direct gaps over 1.2 eV, it missed the refractive index measured below the gap by 3% on average."}, "notes": ["In a magnet one shift for all transitions is crude, and those within an ion's own shell, which colour many such crystals, are missing.", "The onsets share the error of HSE06's gap. In our tests on 44 magnetic insulators of 3d metals, HSE06 missed the measured gap, mostly an edge of absorption, by 0.7 eV on average, and was usually too wide.", "The remaining notes are on the crystal's structure and ground state.", "In our tests on five chlorides and bromides, the gap in r²SCAN with a U was up to 1.5 eV too narrow.", "r²SCAN+U+rVV10 can choose the wrong magnetic order, or give one to a crystal that really has none."], "structure": {"cell": {"a": 9.067, "b": 3.865, "c": 14.814}, "sites": [["K", "4c", 0.0629, 0.25, 0.1733], ["Ni", "4c", 0.3427, 0.25, 0.9468], ["Br", "4c", 0.2252, 0.25, 0.7949], ["Br", "4c", 0.3237, 0.25, 0.5032], ["Br", "4c", 0.4775, 0.25, 0.0994]], "relaxed_in": "r²SCAN+U+rVV10 (U = 2.4 eV on Ni)", "starting_structure": "a guess, made by putting other elements into another crystal's structure, and relaxing or resizing it with learned potentials"}, "values": {"refractive_index_at_long_wavelengths": 1.92, "electronic_permittivity": 3.69, "refractive_index_at_589_nm": 1.98, "refractive_index_at_589_nm_by_polarisation": {"along a": 1.97, "along b": 2.0, "along c": 1.96}, "birefringence_at_long_wavelengths": 0.031, "birefringence_at_589_nm": 0.042, "abbe_number": 21, "onset_of_direct_absorption_at_1_per_μm_eV": 3.6, "onset_above_band_gap_eV": 0.17, "onset_of_direct_absorption_at_10_per_μm_eV": 3.84, "direct_absorption_at_589_nm_per_μm": 0, "efficiency_of_an_ideal_solar_cell_0.5_μm_thick_by_direct_absorption_percent": 1.0}, "ground_state": {"method": "r²SCAN+U+rVV10", "program": "dft", "energy_above_hull_meV_per_atom": 4, "magnetic_order": "antiferromagnetic"}, "notes_on_the_results": {"notes": ["Every transition is moved up by 0.95 eV, which makes the least direct gap 3.47 eV, as in HSE06. The band gap in HSE06 is 3.43 eV, and without phonons nothing is absorbed between the two.", "The transition across r²SCAN+U+rVV10's least direct gap is forbidden or nearly so: its Kane energy 2|p|²/m is under 0.01 eV. The first transition at that point whose mean Kane energy is 1 eV or more lies 1.21 eV higher.", "Some polarisation reaches 1 per μm at 3.53 eV, and at 3.63 eV all of them do, a spread of 0.10 eV. By axis, it is first reached at 3.62 eV along a, 3.53 eV along b and 3.63 eV along c.", "Up to 10 eV, the mean ε₂, smoothed by 0.1 eV, has peaks of 1.7 at 4.3 eV, 1.6 at 5.5 eV and 5.9 at 9.1 eV."]}, "run_times": {"this_property": ["HSE06 single point with band energies (40 atoms, 6 k-points, bands at 7 k-points, spin-polarised): 5.1 min on 32 vCPUs (Intel Xeon).", "r²SCAN+U+rVV10 single point with independent-particle optics (40 atoms, 40 k-points, 418 bands, k·p interpolation between the k-points, spin-polarised): 9.9 min on 16 vCPUs (Intel Xeon).", "r²SCAN+U+rVV10 single point with independent-particle optics (40 atoms, 40 k-points, 1 k-point for the optics, 121 empty bands, spin-polarised): 10 min on 16 vCPUs (Intel Xeon).", "Together these used 8.0 vCPU-hours."]}}